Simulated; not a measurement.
{"formula": "RbPbMn2Br8", "space_group": "P-3", "property": "magnetic ground state among collinear orders", "method": {"name": "r²SCAN+U+rVV10 (U = 1.7 eV on Mn)", "program": "dft", "known_error": "On oxides and halides with a U in our tests, it told rightly whether a magnet has a net moment or is an antiferromagnet in 158 of 184, missed measured ordered moments by 0.3 μB on average, and gave an order to 10 of 11 that really have none. Its competing phases and elements may have used any of our builds. Put on one zero, their energies agreed within 0.13 meV per atom in nine of ten, but about one magnetic run in fifty ended in another state."}, "notes": ["The moments are spins alone, and a site's is that within a sphere whose radius is about 0.4 of its atom's shortest bond.", "A label such as Br2 counts that element's sites, in the structure's order.", "The values with spin–orbit coupling rest on a further run, with no atom moved and the spins started along c. All the others leave it out.", "The polarisation is averaged over about 0.1 eV."], "caution": "Some of these results are doubtful; see the notes after them.", "values": {"magnetic_order": "ferromagnetic", "kind_of_order_is_decided_in_this_method": true, "net_moment_μB_per_formula_unit": 9.0, "magnetisation_T": 0.27, "site_moments_μB": {"Pb": -0.09, "Mn": 4.31, "Br2": -0.05}, "spin_polarisation_at_fermi_level_percent": 100, "whole_band_gap_of_the_insulating_spin_eV": 3.95, "with_spin_orbit": {"sizes_of_spin_moments_μB": {"Mn": 4.31}, "net_spin_moment_μB_per_formula_unit": 9.02}, "without_it_on_the_same_k_points": {"sizes_of_spin_moments_μB": {"Mn": 4.31}, "net_spin_moment_μB_per_formula_unit": 9.0}, "list_of_orders": [{"order": "parallel spins", "energy_meV_per_magnetic_atom": 0}, {"order": "spins opposed in all of the Mn–Mn pairs at 6.21 Å and none at 6.35 Å", "energy_meV_per_magnetic_atom": 16.1}, {"order": "spins opposed in 1/3 of the Mn–Mn pairs at 6.21 Å and 2/3 at 6.35 Å", "energy_meV_per_magnetic_atom": 44}, {"order": "spins opposed in 2/3 of the Mn–Mn pairs at 6.21 Å and 2/3 at 6.35 Å", "energy_meV_per_magnetic_atom": 44}]}, "structure": {"cell": {"a": 6.839, "c": 9.766}, "sites": [["Rb", "1a", 0, 0, 0], ["Pb", "1b", 0, 0, 0.5], ["Mn", "2d", "1/3", "2/3", 0.2451], ["Br", "2d", "1/3", "2/3", -0.0043], ["Br", "6g", 0.0241, 0.3457, 0.6818]], "relaxed_in": "r²SCAN+U+rVV10 (U = 1.7 eV on Mn)", "starting_structure": "a calculated one from the Alexandria database"}, "ground_state": {"method": "r²SCAN+U+rVV10", "program": "dft", "energy_above_hull_meV_per_atom": 109}, "notes_on_the_results": {"notes": ["By their coarse meshes of k-points, the list's energies can be several meV off.", "This is the lowest state found from eight collinear starts. The list's distances and energies, per Mn, are from rougher runs with fewer k-points, on the structure relaxed from parallel spins. With the two compared states relaxed and with the full k-points, the best other state lies 13.8 meV per Mn higher. The list leaves out further states, from +57 up.", "The electrons with a U may settle in several states, and this is the lowest that a search found in this cell.", "It is a half-metal, with its gap in the minority spin.", "The crystal comes out as a metal with its U, which suits insulators: a U favours moments, and an order of charges or orbitals that would open a gap can be missed.", "Spin–orbit coupling takes the ground state's density of states at the Fermi level from 0.16 to 0.04 per eV per atom."]}}